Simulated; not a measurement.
{"formula": "LaZn3As3", "space_group": "Pnma", "property": "Bader charges", "method": {"name": "r²SCAN, with Bader's analysis of the density", "program": "our DFT code", "known_error": "In our tests on over 100 crystals, our DFT code's and VASP's mean charges of an element differed by 0.01 e in the median, and by about 0.3 e at most, in perchlorates, where our DFT code's match a calculation with all the electrons."}, "notes": ["Sites are numbered by element in the order of the structure's list, and are given only where an element's atoms differ by 0.05 e or more.", "A Bader charge is not an oxidation state: in a salt it's usually smaller, and in an alloy it also counts how the atoms share the space.", "Our own script averages the atoms' charges, and gives any maximum of the density on a bond between two like atoms of a non-metal or metalloid to those atoms."], "caution": "The crystal's structure or ground state is in some doubt; see the notes after the results.", "values": {"mean_charges_e": {"La": 1.7, "Zn": 0.54, "As": -1.11}, "charges_of_unlike_sites_e": {"Zn1": 0.59, "Zn2": 0.49, "Zn3": 0.53, "As1": -1.05, "As2": -1.07, "As3": -1.19}, "mean_basin_volumes_Å3": {"La": 22.3, "Zn": 14.9, "As": 27.5}}, "structure": {"cell": {"a": 12.613, "b": 4.1, "c": 11.563}, "sites": [["La", "4c", 0.1622, 0.25, 0.0602], ["Zn", "4c", 0.0511, 0.25, 0.7655], ["Zn", "4c", 0.2211, 0.25, 0.3485], ["Zn", "4c", 0.4339, 0.25, 0.9643], ["As", "4c", 0.138, 0.25, 0.5664], ["As", "4c", 0.3543, 0.25, 0.7634], ["As", "4c", 0.4139, 0.25, 0.382]], "relaxed_in": "r²SCAN", "starting_structure": "a measured one from the Crystallography Open Database"}, "ground_state": {"method": "r²SCAN", "program": "our DFT code", "energy_above_hull_meV_per_atom": 0, "magnetic_order": "none"}, "notes_on_the_results": {"notes": ["The remaining notes are on the crystal's structure and ground state.", "In r²SCAN, a gap as narrow as this crystal's is often half the real one, or less."]}, "run_times": {"this_property": ["Our DFT code, r²SCAN single point with Bader charges (28 atoms, 84 k-points): 44 s on 16 vCPUs (AMD EPYC)."]}}